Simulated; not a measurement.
{"formula": "Mg2NiRh", "space_group": "Fm-3m", "property": "optical response and colour of a metal", "method": {"name": "r²SCAN", "program": "dft", "known_error": "In our tests on 21 metals, its reflectance near 633 nm missed the measured one by 4 percentage points in the median, but by 19 to 28 in copper, TiN and AuAl₂, and in an earlier test by 38 in VN."}, "notes": ["The spectrum is that of independent particles, without local fields or spin–orbit coupling. The free electrons' damping isn't calculated, but taken as 0.1 eV. The transitions between bands are smeared by 0.1 eV, and their lifetimes, which would smooth peaks and dips, are left out.", "A reflectance is a flat surface's at normal incidence, and the colour is that of its mirror reflection in daylight. They and ε are means over polarisations. The film is free-standing and has that mean ε, and the sunlight is AM1.5G. The sphere is far smaller than the wavelength, and a value for a range is a mean over photon energy.", "The lowest plasmon is taken as the first energy at which ε₁ rises through zero with an ε₂ under 2, or under 5 if that zero is sharp. The strongest peak of energy loss can lie far higher. Over 8 eV ε₁ often grazes zero, so the plasmon can be many eV wide, and another zero could have counted. Its energy hasn't been tested against measurement."], "values": {"unscreened_plasma_energy_of_free_electrons_eV": 5.57, "lowest_plasmon_eV": 15.09, "interband_onset_eV": null, "reflectance_percent": {"450 nm": 56, "550 nm": 60, "633 nm": 63, "650 nm": 64}, "permittivity_at_633_nm": {"ε1": -8.8, "ε2": 16}, "interband_ε2": {"0.5 eV": 21, "0.75 eV": 28, "1 eV": 32, "1.25 eV": 29, "1.5 eV": 24, "2 eV": 15, "3 eV": 6.5, "5 eV": 4.6}, "plasmonic_quality_−ε1/ε2_at_633_nm": 0.54, "colour_CIELAB": {"L*": 82, "a*": -1, "b*": 4, "C*": 4}, "sunlight_absorbed_by_an_opaque_piece_percent": 36, "daylight_through_a_10_nm_film_percent": 29, "absorption_of_a_small_sphere_in_water_um2_per_um3": {"400 to 700 nm": 25, "700 to 1350 nm": 5.1}, "mean_interband_ε2_from_800_to_2500_nm": 27}, "structure": {"cell": {"a": 6.099}, "sites": [["Mg", "8c", 0.25, 0.25, 0.25], ["Ni", "4a", 0, 0, 0], ["Rh", "4b", 0.5, 0.5, 0.5]], "relaxed_in": "r²SCAN", "starting_structure": "a calculated one from the Alexandria database"}, "ground_state": {"method": "r²SCAN", "program": "dft", "energy_above_hull_meV_per_atom": 21, "magnetic_order": "none"}, "notes_on_the_results": {"notes": ["The mean ε₁ first rises through zero at 3.37 eV, but with an ε₂ of 6.6 that is too damped to count as a plasmon. The lowest zero that is sharp, or has little loss, is the plasmon at 15.09 eV.", "Up to 8 eV, the mean ε₂ of the transitions between bands has local peaks of 32 at 1.0 eV and 12 at 4.2 eV. It is already over 1 at 0.3 eV, the lowest energy that is looked at, so no onset is given. A clear window, in which it stays under 1 just above the plasmon, is looked for only where the plasmon lies under 5 eV.", "Between 0.5 and 5 eV, a small sphere of it in water absorbs with its most prominent peak at 3.10 eV, where its cross-section for each volume is 50 μm² per μm³ and ε is −2.2 + 6.4i. By 5 eV that cross-section has risen further, to 116. The sphere's plasmon needs ε₁ near −3.5 and a small ε₂."]}, "run_times": {"this_property": ["r²SCAN single point with independent-particle optics (4 atoms, 1,024 k-points, 57 bands, k·p interpolation between the k-points): 28 s on 4 vCPUs (AMD EPYC)."]}}